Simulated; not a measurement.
{"formula": "Fe3Pt5", "space_group": "Ibam", "property": "magnetocrystalline anisotropy and orbital moments", "method": {"name": "r²SCAN with spin–orbit coupling, in the projected form, by second variation, summed by tetrahedra, without the spins' canting", "program": "dft", "known_error": "On 20 ferromagnetic metals in our tests, given their measured structures and orders, it had the measured easy direction for 16 and the anisotropy constant within a factor of two for 10, but another order can reverse its sign. r²SCAN has no unique form for spins that can tilt. On 60 random magnets with small cells, in the DFT code but with smearing, older PAW data and coarser k-meshes, the spin–orbit part in its multicollinear form, which we trust less, differed from the projected form's by a median of 21%, and had the other sign for 6."}, "notes": ["The anisotropy field is 2K/M, the magnetic hardness is √(K/μ₀M²), and the bound on the energy product is for a coercivity as large as that field.", "With so heavy an element, second variation can be a third off a self-consistent result.", "The anisotropy is for 0 K, and includes the dipolar energy. We haven't tested the orbital moments against measurements.", "An element's sites are numbered as they come in the structure.", "The remaining notes are on the crystal's structure and ground state.", "r²SCAN puts the magnetic metals Cr, Fe and Co too low in energy beside many of their compounds, so one that has been made can seem unstable, most of all where that element is among its competing phases.", "r²SCAN can give a metal moments that are too large, or that the real one lacks, and can choose the wrong order."], "caution": "The crystal's structure or ground state is in some doubt; see the notes after the results.", "values": {"anisotropy_constant_MJ_per_m3": 4.36, "anisotropy_energy_meV_per_magnetic_atom": 1.0, "easy_axis": "c", "hard_axis": "a", "direction_is_clear_of_the_k_point_error": true, "anisotropy_field_T": 9.2, "magnetic_hardness_parameter": 1.96, "bound_on_the_energy_product_kJ_per_m3": 285, "spin_magnetisation_T": 1.2, "orbital_moments_μB": {"spins along c": {"Fe1": 0.073, "Fe2": 0.079, "Pt1": 0.092, "Pt2": 0.086, "Pt3": 0.088}, "spins along b": {"Fe1": 0.08, "Fe2": 0.086, "Pt1": 0.091, "Pt2": 0.08, "Pt3": 0.086}}}, "structure": {"cell": {"a": 5.435, "b": 10.846, "c": 7.816}, "sites": [["Fe", "4a", 0, 0, 0.25], ["Fe", "8j", 0.2296, 0.3645, 0], ["Pt", "4b", 0.5, 0, 0.25], ["Pt", "8g", 0, 0.2449, 0.25], ["Pt", "8j", 0.2263, 0.1112, 0]], "relaxed_in": "r²SCAN", "starting_structure": "a calculated one, made by putting other elements into a structure from the Materials Project or the Crystallography Open Database and relaxing it with the learned potential PET-OMat"}, "ground_state": {"method": "r²SCAN", "program": "dft", "energy_above_hull_meV_per_atom": 14, "magnetic_order": "ferromagnetic"}, "notes_on_the_results": {"notes": ["Spin–orbit coupling is added to the collinear state by second variation. In r²SCAN the spin moments within atomic spheres are Fe1 3.39, Fe2 3.41, Pt1 0.39, Pt2 0.41, Pt3 0.41 μB. The magnetic atoms are taken to be those of Fe1 and Fe2.", "The easiest direction is c. Spins along b cost 1.04 meV per magnetic atom more, and along a, the hardest, 1.34. The barrier between the first two is K = 4.36 MJ/m³, to within about 0.31 from the k-points and how they are summed.", "In meV per magnetic atom, the energy along b less that along c is made of +0.88 from spin–orbit coupling in second variation with smearing, +0.15 from removing the smearing and +0.01 from the dipolar fields between the atoms (without a sample's shape). Half the change in each element's spin–orbit energy is Fe −0.09, Pt +1.04. That splits what two elements cause together equally between them, and would add up to the first part if second order were exact.", "Orbital moments are means over a site's atoms, projected on orthogonalised (Löwdin) atomic orbitals, in second variation, and positive where parallel to the atom's spin.", "The dipolar part is summed over the spin density of the run without spin–orbit coupling. It leaves out each atom's field on itself, taking an atom to be all the points that lie nearest to it.", "In its projected form, r²SCAN sees the spin density only along the direction that is being tested, so a tilt of the spins away from that direction has no exchange field. Symmetry lets the spins cant when they lie along some of these directions. The projected form leaves out the energy of that canting, which can exceed the whole anisotropy, and reverse its sign.", "The finest k-mesh has 6,912 points. The directions' energies are summed on it by tetrahedra, which have no smearing but converge more slowly with the k-mesh. The density, the spin and orbital moments and the elements' shares have a Gaussian smearing of 0.1 eV. The PAW data and the cutoff, of 627 eV, are the defaults of the DFT code.", "The remaining notes are on the crystal's structure and ground state.", "Another structure of this formula, one from Alexandria in space group Cmmm, lies 13 meV per atom below the crystal."]}, "run_times": {"this_property": ["r²SCAN single point (16 atoms, 256 k-points, spin-polarised): 1.9 min on 8 vCPUs (Intel Xeon).", "NumPy and SciPy, dipolar sum over the spin density: 16 s on 8 vCPUs (Intel Xeon).", "r²SCAN single point with force-theorem magnetic anisotropy, continued from the converged state, 2 runs (16 atoms, 256 k-points, spin-polarised): 20 min (2,048-point k-mesh for the non-self-consistent bands) and 47 min (6,912-point k-mesh for the non-self-consistent bands) on 8 vCPUs (Intel Xeon).", "Together these used 9.3 vCPU-hours."]}}